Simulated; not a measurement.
{"formula": "CsVCl3", "space_group": "P6_3/mmc", "property": "dielectric response", "method": {"name": "r²SCAN+U+rVV10 (U = 1 eV on V) finite displacements for the vibrations and the Born charges, by forces and Berry phases, and HSE06 perturbation theory for the electronic permittivity, at 0 K, in its magnetic order and averaged over that order's domains", "program": "dft", "known_error": "In our tests of this method on magnetic insulators in which HSE06 gave a value, most of them with a U, the electronic permittivity was typically 5% from the measured one (12 crystals, whose mean errors reached 10%), and the static one typically 7% (15, many measured at room temperature, whose mean errors reached 21%)."}, "notes": ["The indices and the reflectance, at normal incidence, hold well below the gap and above the vibrations, and the polarisability is by Clausius and Mossotti's relation. A single permittivity is a mean over directions, and the single index and the reflectance follow from the mean electronic permittivity. The principal indices are listed lowest first, and the birefringence is their spread.", "Tensors have x along a and y in the plane of a and b, and a Born tensor is that of the atom at its site's listed position, with a row for each direction of the field.", "The listed frequencies are harmonic, at Γ and transverse, with each degenerate set given once. Stability away from Γ wasn't calculated.", "The remaining notes are on the crystal's structure and ground state.", "In our tests on five chlorides and bromides, the gap in r²SCAN with a U was up to 1.5 eV too narrow.", "r²SCAN+U+rVV10 can choose the wrong magnetic order, or give one to a crystal that really has none."], "caution": "Some of these results are doubtful; see the notes after them.", "structure": {"cell": {"a": 7.182, "c": 6.005}, "sites": [["Cs", "2c", "1/3", "2/3", 0.25], ["V", "2a", 0, 0, 0], ["Cl", "6h", 0.8404, 0.6808, 0.25]], "relaxed_in": "r²SCAN+U+rVV10 (U = 1 eV on V)", "starting_structure": "a measured one from the Crystallography Open Database"}, "values": {"static_permittivity": 5.64, "electronic_permittivity": 2.99, "ionic_permittivity": 2.65, "refractive_index": 1.73, "principal_refractive_indices": [1.694, 1.694, 1.798], "birefringence": 0.104, "reflectance_below_the_gap": 0.071, "electronic_polarisability_Å3_per_formula_unit": 12.8, "static_permittivity_tensor": [[5.09, 0, 0], [0, 5.09, 0], [0, 0, 6.73]], "electronic_permittivity_tensor": [[2.87, 0, 0], [0, 2.87, 0], [0, 0, 3.23]], "born_charges_e": [{"site": "Cs", "mean": 1.4, "tensor": [[1.45, 0, 0], [0, 1.45, 0], [0, 0, 1.28]]}, {"site": "V", "mean": 1.59, "tensor": [[1.33, 0, 0], [0, 1.33, 0], [0, 0, 2.12]]}, {"site": "Cl", "mean": -1.0, "tensor": [[-0.67, 0, 0], [0, -1.18, 0], [0, 0, -1.13]]}], "infrared_active_frequencies_cm-1": [55, 75, 159, 255, 303], "permittivity_that_each_adds": [0.81, 1.16, 0.07, 0.36, 0.25], "other_optical_frequencies_cm-1": [46, 56, 77, 131, 139, 141, 170, 178, 219, 220, 246, 264, 311], "highest_polar_longitudinal_frequency_cm-1": 324}, "ground_state": {"method": "r²SCAN+U+rVV10", "program": "dft", "energy_above_hull_meV_per_atom": 0, "magnetic_order": "antiferromagnetic"}, "notes_on_the_results": {"notes": ["Those differ slightly, which adds to the error of any difference between the runs, and can by itself fail a check.", "Perturbation theory here doesn't take r²SCAN with spin, so the electronic permittivity is HSE06's, on the same structure. The field's k-mesh was a little too coarse. So HSE06's response is corrected by half of the change that PBEsol+U shows from that mesh to a converged one, since HSE06's electronic permittivity changed by about that share in our tests. Uncorrected, the mean electronic permittivity is 2.98.", "Of the 2.65 that the ions add to the mean permittivity, 1.16 comes from the vibration at 75 cm⁻¹ (kinetic energy 53% Cs, 29% Cl and 18% V), 0.81 from that at 55 cm⁻¹ (54% Cs, 30% Cl and 16% V) and 0.36 from that at 255 cm⁻¹ (66% V and 34% Cl). The polar vibrations' mean frequency, weighted by what each adds and taken over inverse squares, is 74 cm⁻¹.", "The lowest optical vibration's kinetic energy is 100% Cs, and the highest one's 58% V and 42% Cl.", "The structure's symmetry forbids piezoelectricity.", "For comparison, the crystal was relaxed again and calculated wholly in PBEsol, with a U of 2.4 eV on V, without dispersion forces. Its volume there is 0.2% larger. Its gap on the k-mesh is then 3.05 eV. That gives a mean electronic permittivity of 3.22 and a static one of 7.41, with the lowest vibration at 36 cm⁻¹. That relaxation, and any run in PBEsol with phonons or Berry phases, count in this record's times, but not in its values.", "The remaining notes are on the crystal's structure and ground state.", "An estimate puts this formula's other structure higher. It rests on a stored DFT result in the DFT code's r²SCAN+U, shifted by a fit to the scale of the DFT code's r²SCAN+U+rVV10. Only the shift depends on a structure that a learned potential relaxed."]}, "run_times": {"this_property": ["r²SCAN+U+rVV10 finite-difference Γ-point phonons with their ground state (20 atoms, 16 k-points, spin-polarised): 67 s on 16 vCPUs (AMD EPYC).", "r²SCAN+U+rVV10 single point with Berry-phase polarisation, 13 runs (20 atoms, 32 k-points, spin-polarised): 10 to 51 s each on 16 vCPUs, summing to 5.0 min.", "HSE06 single point (20 atoms, 6 k-points, spin-polarised): 10 s on 16 vCPUs (AMD EPYC).", "HSE06 DFPT permittivity and Born charges with their ground state (20 atoms, 6 k-points, spin-polarised): 19 min on 32 vCPUs (Intel Xeon).", "PBEsol+U single point (20 atoms, 16 k-points, spin-polarised): 18 s on 4 vCPUs (AMD EPYC).", "PBEsol+U single point (20 atoms, 72 k-points, spin-polarised): 11 s on 16 vCPUs (AMD EPYC).", "PBEsol+U single point (20 atoms, 72 k-points, spin-polarised): 11 s on 16 vCPUs (Intel Xeon).", "PBEsol+U single point with band energies, 2 runs (20 atoms, 72 k-points, spin-polarised): 15 s (bands at 58 k-points) and 26 s (bands at 29 k-points) on 16 vCPUs.", "PBEsol+U DFPT permittivity and Born charges with their ground state (20 atoms, 6 k-points, spin-polarised): 96 s on 16 vCPUs (Intel Xeon).", "PBEsol+U DFPT permittivity and Born charges with their ground state (20 atoms, 16 k-points, further k-points of its own for the field's response, spin-polarised): 35 s on 16 vCPUs (Intel Xeon).", "PBEsol+U relaxation (20 atoms, 16 k-points, spin-polarised, 5 steps): 13 s on 16 vCPUs (AMD EPYC).", "PBEsol+U single point with band energies, 2 runs (20 atoms, 72 k-points, spin-polarised): 13 s (bands at 25 k-points) and 30 s (bands at 58 k-points) on 16 vCPUs (AMD EPYC).", "PBEsol+U DFPT Γ-point phonons, permittivity and Born charges with their ground state (20 atoms, 16 k-points, further k-points of its own for the field's response, spin-polarised): 2.4 min on 16 vCPUs (Intel Xeon).", "Together these used 14 vCPU-hours."]}}